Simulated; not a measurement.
{"formula": "Al2Si4O11", "space_group": "P-1", "property": "Seebeck coefficient against doping and temperature", "of": {"carriers": "electrons"}, "method": {"name": "Boltzmann equation at a constant relaxation time, on r²SCAN's bands with spin–orbit coupling and without rVV10", "program": "The DFT code and BoltzTraP2 26.3.1", "known_error": "In our only tests with gaps over 1 eV in r²SCAN, on three oxides and TiCoSb, whose gaps reach 2.2 eV, it fell short of all 14 measured coefficients, typically by a third. Our checks add no k-points between the lines that a note describes, so a value can occasionally be off by several times what they show, above all where many bands cross near an edge, as in a supercell."}, "notes": ["Each mass is that of one parabolic band with as many electrons and the same conductivity or Seebeck coefficient.", "The values without an axis are for grains of all orientations side by side. In so low a symmetry the axes are the conductivity's principal ones, which are found anew at each doping and temperature.", "While one sign of carrier conducts, the coefficient depends on how the relaxation time changes with energy, and not on its length. The second set of values has scattering in proportion to the density of states, which in doped crystals missed measurements by more, nearly always falling short, and sometimes had the wrong sign.", "The highest power factor is sought among the dopings of 10¹⁷ to 10²¹ per cm³ that give the coefficient the carriers' own sign, and leave the Fermi level within 0.5 eV of the gap.", "Doping only moves the Fermi level in the static crystal's bands, which is crude at 10²¹ per cm³. Phonon drag and polarons are left out, and whether the crystal can be so doped or so heated isn't calculated.", "The remaining notes are on the crystal's structure and ground state.", "The gap in r²SCAN+rVV10 is typically 20 to 30% too narrow, by our tests."], "caution": "Some of these results are doubtful; see the notes after them.", "structure": {"cell": {"a": 5.182, "b": 5.189, "c": 9.364, "alpha": 85.86, "beta": 79.27, "gamma": 61.36}, "sites": [["Al", "2i", 0.1879, 0.1873, -0.0002], ["Si", "2i", 0.2324, 0.5103, 0.7021], ["Si", "2i", 0.4129, 0.137, 0.2993], ["O", "1a", 0, 0, 0], ["O", "2i", 0.0613, 0.2812, 0.3687], ["O", "2i", 0.1163, 0.4895, 0.8749], ["O", "2i", 0.3998, 0.1813, 0.6319], ["O", "2i", 0.461, 0.6432, 0.6755], ["O", "2i", 0.449, 0.0757, 0.1259]], "relaxed_in": "r²SCAN+rVV10", "starting_structure": "a measured one from the Crystallography Open Database"}, "values": {"net_doping_per_cm3": [1e+18, 1e+19, 1e+20, 1e+21], "seebeck_coefficient_microvolt_per_K": {"300 K": [-407, -216, -69, null], "600 K": [-496, -301, -126, null], "900 K": [-549, -352, -168, null]}, "seebeck_coefficient_with_scattering_by_density_of_states_microvolt_per_K": {"300 K": [-363, -176, -46, null], "600 K": [-450, -256, -90, null], "900 K": [-501, -305, -126, null]}, "seebeck_coefficient_by_axis_microvolt_per_K": {"best conducting": {"300 K": [-407, -216, -70, null], "600 K": [-497, -301, -126, null], "900 K": [-550, -354, -169, null]}, "second": {"300 K": [-407, -216, -70, null], "600 K": [-497, -301, -126, null], "900 K": [-551, -354, -170, null]}, "third": {"300 K": [-406, -215, -69, null], "600 K": [-496, -300, -124, null], "900 K": [-547, -350, -164, null]}}, "conductivity_over_relaxation_time_1e18_per_ohm_m_s": {"300 K": [0.055, 0.54, 5.3, null], "600 K": [0.053, 0.53, 5.2, null], "900 K": [0.052, 0.52, 5.1, null]}, "conductivity_over_relaxation_time_by_axis_1e18_per_ohm_m_s": {"best conducting": {"300 K": [0.057, 0.57, 5.6, null], "600 K": [0.056, 0.56, 5.5, null], "900 K": [0.055, 0.55, 5.4, null]}, "second": {"300 K": [0.056, 0.55, 5.4, null], "600 K": [0.055, 0.55, 5.3, null], "900 K": [0.054, 0.53, 5.3, null]}, "third": {"300 K": [0.051, 0.51, 4.9, null], "600 K": [0.049, 0.49, 4.8, null], "900 K": [0.048, 0.48, 4.6, null]}}, "fermi_level_above_the_conduction_band_bottom_eV": {"300 K": [-0.06, 0.01, 0.15, null], "600 K": [-0.17, -0.04, 0.13, null], "900 K": [-0.3, -0.12, 0.11, null]}, "conductivity_mass_in_electron_masses": {"300 K": [0.52, 0.52, 0.53, null], "600 K": [0.53, 0.53, 0.54, null], "900 K": [0.54, 0.54, 0.55, null]}, "seebeck_mass_in_electron_masses": {"300 K": [0.51, 0.51, 0.51, null], "600 K": [0.51, 0.51, 0.52, null], "900 K": [0.51, 0.51, 0.52, null]}, "highest_power_factor_over_relaxation_time_1e10_W_per_m_K2_s": {"300 K": 3.0, "600 K": 8.2, "900 K": 15}, "doping_at_that_power_factor_per_cm3": {"300 K": 3e+19, "600 K": 9e+19, "900 K": 2e+20}, "seebeck_coefficient_at_that_power_factor_microvolt_per_K": {"300 K": -135, "600 K": -133, "900 K": -138}, "gap_of_these_bands_eV": 4.96}, "ground_state": {"method": "r²SCAN+rVV10", "program": "dft", "energy_above_hull_meV_per_atom": 56, "magnetic_order": "none"}, "notes_on_the_results": {"notes": ["The bands have a gap of 4.96 eV, against a gap of 4.96 eV without spin–orbit coupling. Without spin–orbit coupling the ground state has a narrower gap, of 4.84 eV, but these bands' own was kept.", "Within 0.3 eV of their bottom, the conduction bands have minima at Γ (one valley).", "The sums count the calculated bands' states within 1.2 eV of the band edges, with BoltzTraP2's limit on the Fermi function's argument (fd._FD_XMAX) set to 60. For the second set, our script finds the mean squared velocity at each energy in bins of 0.005 meV, on up to eight randomly shifted k-meshes.", "BoltzTraP2 interpolated the bands from 681 k-points that symmetry leaves distinct, and misses further points near the edges by about 1 meV. The crystal's lattice planes lie up to 9.2 Å apart, so each k-point near a band edge was put on a line of 16 across the zone, at right angles to those planes. As a check, the sums were repeated with lines of half as many, and with a Fourier series that is smoother from one line to the next, each time with other random shifts. That changes the given tables of Seebeck coefficients and conductivities by 1% or less, with a coefficient's size taken as at least 86 μV/K and at most 500.", "A null Seebeck coefficient at one doping is where the Fermi level would lie over 0.5 eV beyond the gap, which wasn't calculated."]}, "run_times": {"this_property": ["r²SCAN single point (17 atoms, 60 k-points): 8 s on 4 vCPUs (AMD EPYC).", "r²SCAN single point (17 atoms, 196 k-points): 7 s on 16 vCPUs (AMD EPYC).", "r²SCAN single point with band energies (17 atoms, 60 k-points, bands at 132 k-points): 7 s on 16 vCPUs (AMD EPYC).", "r²SCAN single point with band energies (17 atoms, 60 k-points, bands at 7 k-points): 7 s on 4 vCPUs (AMD EPYC).", "r²SCAN+SOC single point with band energies, 6 runs (17 atoms, 60 k-points): from 12 s (bands at 7 k-points) to 68 s (bands at 174 k-points) on 16 vCPUs, summing to 3.5 min.", "BoltzTraP2, band interpolation and Boltzmann transport, 3 runs (17 atoms, 4 bands): from 26 s (369 irreducible k-points) to 37 s (681 irreducible k-points) on 4 vCPUs (AMD EPYC), summing to 97 s.", "BoltzTraP2, band interpolation and search for valleys (17 atoms, 4 bands, 165 irreducible k-points): 4 s on 4 vCPUs (AMD EPYC).", "Together these used 67 vCPU-minutes."]}}